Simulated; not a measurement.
{"formula": "LaUO2I2", "space_group": "P4mm", "property": "electric field gradients and quadrupole couplings", "method": {"name": "r²SCAN+rVV10", "program": "dft", "known_error": "In our tests on 74 crystals, none a known magnet or with a U, 83 quadrupole couplings lay typically 10% from the measured ones, but small ones can be far off, and in four salts with nearly degenerate d orbitals Fe's Mössbauer splittings were mostly 1.6 to 3 times too large."}, "notes": ["The gradients are for atoms at rest. Vzz is the tensor's principal value of largest size. A coupling is the size of eQVzz/h, for the isotope's tabulated quadrupole moment Q (Stone, IAEA, INDC(NDS)-0833, 2021). A site's number counts its element's sites in the structure's order.", "Spin–orbit coupling is left out, which can move the gradients at and beside U and I. In our tests it moved some heavy elements' by next to nothing, and Bi's in Bi₂Se₃ by over half.", "The remaining notes are on the crystal's structure and ground state.", "A partly filled 5f shell has several states in r²SCAN, and a calculation can end in one that is up to 0.1 eV per atom above the lowest, with another gap and another ranking of the magnetic orders.", "The ground state's moments on uranium are the spins alone, without the orbital moments that spin–orbit coupling brings. The real moments on uranium, and their order, may be quite different, or they may vanish.", "r²SCAN puts the filled 5f levels of uranium too high and the empty ones too low, so the real gap may be much wider than r²SCAN's, as it was by 1.5 to 2 eV in our tests of three dioxides.", "With spin–orbit coupling a gap in r²SCAN+rVV10 is usually too narrow, so it needn't be nearer the real one than the gap without.", "r²SCAN+rVV10 can choose the wrong magnetic order, or give one to a crystal that really has none."], "caution": "Some of these results are doubtful; see the notes after them.", "structure": {"cell": {"a": 4.096, "c": 9.15}, "sites": [["La", "1a", 0, 0, 0], ["U", "1b", 0.5, 0.5, 0.2644], ["O", "2c", 0.5, 0, 0.1334], ["I", "1a", 0, 0, 0.4606], ["I", "1b", 0.5, 0.5, 0.7949]], "relaxed_in": "r²SCAN+rVV10", "starting_structure": "a calculated one from the Open Quantum Materials Database"}, "values": {"sites": {"La": {"Vzz_1e21_V_per_m2": 9.32, "asymmetry": 0.19, "isotope": "139La", "quadrupole_coupling_size_MHz": 46.4, "highest_NQR_line_MHz": 9.91}, "U": {"Vzz_1e21_V_per_m2": null}, "O": {"Vzz_1e21_V_per_m2": -0.84, "asymmetry": 0.09, "isotope": "17O", "quadrupole_coupling_size_MHz": 0.522, "highest_NQR_line_MHz": 0.156}, "I1": {"Vzz_1e21_V_per_m2": -4.09, "asymmetry": 0.18, "Vzz_axis": "along c", "isotope": "127I", "quadrupole_coupling_size_MHz": 68.1, "highest_NQR_line_MHz": 20.3}, "I2": {"Vzz_1e21_V_per_m2": -2.43, "asymmetry": 0.88, "Vzz_axis": "at 54° to its shortest bond (to La)", "isotope": "127I", "quadrupole_coupling_size_MHz": 40.4, "highest_NQR_line_MHz": 10.9}}}, "ground_state": {"method": "r²SCAN+rVV10", "program": "dft", "energy_above_hull_meV_per_atom": 2, "magnetic_order": "antiferromagnetic"}, "notes_on_the_results": {"notes": ["In 10²¹ V/m², Vzz comes out as +27.5 (asymmetry 0.29) at U. That isn't given as a value, since the f shell may be partly filled, and this calculation can't be relied on for which of its orbitals are filled.", "By Löwdin's projections, I1's p orbital along the axis of Vzz holds 1.78 electrons, and the two across it 1.74 each on average; I2's p orbital along the axis of Vzz holds 1.79 electrons, and the two across it 1.77 each on average. These counts move charge from anions to cations, so they compare only between sites with like neighbours, and to about 0.03 electron. In our tests an imbalance of under 0.2 electron followed the gradient poorly.", "The gradients are those of the magnetic state, whose order, uneven filling of the orbitals or slight distortion can give a site a gradient or an asymmetry that the structure's symmetry forbids. Where it makes a site's atoms differ, the largest is given. Vzz runs from −4.09 to −3.81 at I1 and from −0.84 to −0.32 at O. An NQR line leaves out the hyperfine field of that order, which would split it.", "Where the asymmetry is near 1, Vzz's sign and axis say little.", "The remaining notes are on the crystal's structure and ground state.", "In its magnetic order, a distortion strains the crystal by up to 0.8% and shifts atoms by up to 0.01 Å, which is averaged out in the structure that is given.", "The ground state's band edges weren't searched for again with spin–orbit coupling, so its gap with that may be too wide."]}, "run_times": {"this_property": ["r²SCAN+rVV10 single point with electric field gradients (24 atoms, 64 k-points, spin-polarised): 2.9 min on 16 vCPUs (Intel Xeon).", "r²SCAN+rVV10 single point (24 atoms, 64 k-points, spin-polarised): 3.6 min on 16 vCPUs (Intel Xeon).", "Together these used 1.7 vCPU-hours."]}}